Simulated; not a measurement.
{"step": "N2H4* → 2 NH2*", "covered_by": "C2H5*, 8 in the cell, or 5.9 a nm²", "face": "Ru(10-15)", "about": "Part of a network of reactions for the thermal atomic layer deposition of Ru on itself. The slab was cut from the crystal at rev-vdW-DF2's lattice (a = 2.711, c = 4.276 Å), and is 7.2 Å thick, with its lowest 50% of atoms held. It has narrow (0001) terraces, between steps of both close-packed sorts. In rev-vdW-DF2's tests of this slab with Cl, CO and an adatom, a finer k-mesh than the energies' moved an energy of adsorption by up to 0.01 eV (0.6%), a wider cell (where the site was the same) by 0.01 eV (0.6%), and more held layers by 0.13 eV (7.0%), where the percentages are of those energies' mean size.", "method": "Plane-wave PAW DFT in our DFT code. rev-vdW-DF2 made the structures and vibrations, from starts that learned potentials proposed, and r²SCAN+rVV10, optB88-vdW and RPBE are single points on those structures. optB88-vdW is close kin to rev-vdW-DF2, so their agreement shows little. RPBE has no dispersion, so it binds large fragments too weakly, to the slab and to each other. A star marks what is adsorbed. Energies are electronic, with no zero-point energy unless they say so. PET-MAD ran with D3 dispersion. The slab is Ru80, with its lowest 40 atoms held, in a cell of 1.35 nm² by 25 Å, with a dipole correction. Its k-mesh is 2×2 shifted for structures and 3×3 for energies, which are extrapolated from a Gaussian smearing of 0.2 eV. Each energy had a search for lower electronic states. rev-vdW-DF2's also tested for a magnet, and the other methods have spin only where it found one. In a bond or a structure the slab's atoms are marked (s) and the layer's (l), and z is from the slab's highest atom under the layer alone. Atoms count as bonded within 1.22 times the sum of their covalent radii plus 0.1 Å, and hollows of different stacking aren't told apart. Wavenumbers are with the slab held still, so by the reduced mass the stretch of a bond to one of its atoms is too low, by up to about half where that atom is much the lighter. The layer is held still too, so the stretch of a heavy atom's bond to one of its light atoms can be several times too low. The layer's copies are spectators, and whatever the equation names is added to them. Every structure has that same count, which stay whole on the slab but are arranged anew, and its energy is taken against the layer alone, as its own search arranged it, which needn't be the lowest way. What is added can squeeze the spectators into the rest of a small cell, which can cost more than on a wide face at this coverage. Only a metal atom that is added, bare or in a complex, may bond to spectators, and not if one of its ligands is their like. Any other bond to one counts as another species, and so as another step. Whether such a layer would form, or last at a process's temperature, isn't tested here. Each reactant and product is at its lowest found, in a cell of its own with the whole layer.", "the_layer_alone_in_rev-vdW-DF2": {"copies_by_their_bonds": {"C to 2 Ru; H to 1 Ru": 3, "C to 1 Ru": 2, "C to 3 Ru; H to 1 Ru (×2)": 1, "C to 2 Ru": 1, "C to 3 Ru": 1}}, "search": "The learned potential PET-MAD began 18 scans and 40 guesses with the bonds half made, tried tops in 112 further arrangements of the spectators, and refined the lowest. DFT tried 2 of its lowest paths, and a lower one may exist. Moves between sites, of the spectators too, are taken to be faster than the step.", "known_errors": ["Against 15 barriers of small molecules on Ru, Rh, Ir and NiAl, derived from measurements (three are those of functionals that match molecular beams, one of them RPBE), the mean absolute error was 0.41 eV (46% of the mean size) in rev-vdW-DF2, 0.50 (55%) in r²SCAN+rVV10, 0.35 (39%) in optB88-vdW and 0.16 (18%) in RPBE. On average rev-vdW-DF2 put the 7 from the gas 0.56 eV (77%) too low, the 5 splittings on the surface 0.29 eV (31%) too low and the 3 recombinations 0.28 eV (22%) too high. In rev-vdW-DF2, 29 differences between them of over 0.2 eV (0.87 on average) were 58% off, and 86% had the right sign. So rev-vdW-DF2 missed our pass mark (0.2 eV and 25%, with differences under 50% off and 85% right in sign). RPBE met it. Trends between faces are barely tested. No measured case had a halogen, a precursor or a large ligand, or was on Mo or a silicide.", "That check is of clean faces. Among spectators only two values were checked, water's binding among O on Ru and CO's barrier to burning among O on Rh (with 0.44 of a layer, against the measured 0.5), and the mean absolute error was 0.18 eV (20% of the mean size) in rev-vdW-DF2, 0.33 (37%) in r²SCAN+rVV10, 0.18 (21%) in optB88-vdW and 0.27 (30%) in RPBE. These are too few for a pass.", "A lower arrangement may exist. A fragment that is no step's reactant has seldom had such a start.", "Of 161 random states and tops on covered faces, a search twice as long from another seed found one lower by over 0.1 eV for 29 (18%), by 1.12 eV at most, and only a higher one for 25. It found one for 1 of the 2 that had none.", "In 14 random cases with no spin in the narrower cells, VASP's r²SCAN+rVV10 gave the saddles' heights over their two ends within 0.008 eV of this program's on average (1.0% of their mean size), and 0.04 eV at worst."], "outcome": "The top is a saddle that was converged on DFT's forces, with a negative curvature along its mode. DFT relaxations from its two sides gave the structures before and after it. Those could stop at 0.05 eV/Å, so either may be a shelf and no true minimum.", "top_above_the_reactants_eV": {"covered": {"rev-vdW-DF2": 0.69, "r²SCAN+rVV10": 0.84, "optB88-vdW": 0.46, "RPBE": 0.75, "range": "0.38 eV, 55% of their mean size (0.38 eV without RPBE)"}, "clean": {"rev-vdW-DF2": 0.3, "r²SCAN+rVV10": 0.39, "optB88-vdW": 0.26, "RPBE": 0.27}}, "top_above_the_free_molecule_eV": {"covered": {"rev-vdW-DF2": -0.31, "r²SCAN+rVV10": -0.32, "optB88-vdW": -0.49, "RPBE": 0.91, "range": "1.40 eV, 276% of their mean size (0.18 eV without RPBE)", "signs": "differ, but only by RPBE's"}, "clean": {"rev-vdW-DF2": -1.74, "r²SCAN+rVV10": -1.85, "optB88-vdW": -1.74, "RPBE": -0.92}}, "top_above_the_products_eV": {"covered": {"rev-vdW-DF2": 2.92, "r²SCAN+rVV10": 3.24, "optB88-vdW": 2.65, "RPBE": 2.63, "range": "0.61 eV, 21% of their mean size (0.59 eV without RPBE)"}, "clean": {"rev-vdW-DF2": 2.72, "r²SCAN+rVV10": 2.93, "optB88-vdW": 2.72, "RPBE": 2.76}}, "reaction_energy_eV": {"covered": {"rev-vdW-DF2": -2.23, "r²SCAN+rVV10": -2.4, "optB88-vdW": -2.19, "RPBE": -1.88, "range": "0.52 eV, 24% of their mean size (0.21 eV without RPBE)", "signs": "agree"}, "clean": {"rev-vdW-DF2": -2.42, "r²SCAN+rVV10": -2.54, "optB88-vdW": -2.46, "RPBE": -2.49}}, "rise_of_the_top_from_the_clean_face_eV": {"rev-vdW-DF2": 1.43, "r²SCAN+rVV10": 1.54, "optB88-vdW": 1.24, "RPBE": 1.83, "range": "0.59 eV, 39% of their mean size (0.30 eV without RPBE)", "signs": "agree"}, "rates": {"about": "By transition-state theory, at kT/h over the highest in free energy of the top and the two sides, with no tunnelling, diffusion or count of equivalent paths. Where two fragments meet, a constant is per site, and is to be multiplied by both coverages. The adsorbate's atoms vibrate harmonically on a rigid slab, with imaginary modes and those under 50 cm⁻¹ raised to that, which understates the entropy of what is loosely bound. They leave out the layer's own vibrations and the entropy of its arrangements.", "°C": [200, 300, 400], "forward": {"rev-vdW-DF2_zero_point_change_to_the_top_eV": -0.08, "rev-vdW-DF2_prefactor_over_the_top_at_300_°C_per_s": "2.6e+12", "log10_rate_constant_per_s": {"rev-vdW-DF2": [5.9, 7.1, 7.9], "r²SCAN+rVV10": [4.2, 5.7, 6.7], "optB88-vdW": [8.3, 9.1, 9.6], "RPBE": [5.2, 6.5, 7.4], "range": [4.1, 3.4, 2.9], "range_without_RPBE": [4.1, 3.4, 2.9]}}, "backward": {"rev-vdW-DF2_zero_point_change_to_the_top_eV": -0.06, "rev-vdW-DF2_prefactor_over_the_top_at_300_°C_per_s": "2.0e+13", "log10_rate_constant_per_s": {"rev-vdW-DF2": [-17.3, -11.9, -8.1], "r²SCAN+rVV10": [-20.7, -14.7, -10.5], "optB88-vdW": [-14.4, -9.5, -6.0], "RPBE": [-14.2, -9.3, -5.9], "range": [6.5, 5.4, 4.6], "range_without_RPBE": [6.3, 5.2, 4.5]}}, "from_the_gas": {"about": "Of an ideal gas that is trapped at every collision, and then either leaves or takes this step, on 15 sites a nm². It assumes a free way to where the path begins, which may be a ready hole in the layer, so the real chance may be orders of magnitude lower.", "collisions_per_site_and_s_at_10_Pa": [14000.0, 13000.0, 12000.0], "log10_chance_per_collision_if_the_way_in_is_free": {"rev-vdW-DF2": [-1.0, -1.4, -1.7], "r²SCAN+rVV10": [-0.9, -1.4, -1.7], "optB88-vdW": [0.0, -0.2, -0.5], "RPBE": [-14.0, -12.2, -10.9], "range": [14.0, 12.0, 10.4], "range_without_RPBE": [1.0, 1.2, 1.2]}}}, "in_rev-vdW-DF2": {"apart": {"N2H4*": "N to 1 Ru", "NH2*": "N to 2 Ru"}, "along_the_path": {"before": {"eV_against_the_top_on_the_structures_mesh": -0.42, "parting_N1–N4_Å": 1.46, "bonded": "N to 1 Ru (×2)"}, "top": {"eV_against_the_top_on_the_structures_mesh": 0.0, "parting_N1–N4_Å": 1.94, "bonded": "N to 1 Ru (×2)"}, "after": {"eV_against_the_top_on_the_structures_mesh": -1.71, "parting_N1–N4_Å": 3.81, "bonded": "N to 2 Ru (×2)"}}, "at_the_top": {"bonds_to_the_slab_Å": {"N1–Ru(s)": [2.06], "N4–Ru(s)": [2.04]}, "own_bonds_Å": {"N1–H2": 1.03, "N1–H3": 1.02, "N4–H5": 1.02, "N4–H6": 1.03}, "bader_charge_e": -0.19, "bader_charges_e": {"N1": -0.81, "H2": 0.35, "H3": 0.36, "N4": -0.81, "H5": 0.37, "H6": 0.34}, "work_function_eV": {"the_layer_alone": 3.86, "with_it": 3.71}, "wavenumbers_cm-1": "346i 135 156 249 401 428 529 574 833 844 866 945 1436 1442 3279 3293 3396 3409", "to_the_nearest_spectators_Å": ["H2–H(l) 1.89", "H6–H(l) 2.14", "H5–H(l) 2.29"], "structure_Å": "N1 0.00 0.00 0.95; H2 -0.62 0.32 1.70; H3 0.36 -0.93 1.18; N4 1.67 0.92 1.33; H5 1.17 1.82 1.30; H6 1.85 0.67 2.31; Ru(s) -0.64 0.19 -1.00; Ru(s) 3.10 0.62 -0.09; H(l) -2.44 0.03 2.13; H(l) 3.76 0.67 3.27; H(l) 0.60 4.00 0.85"}}, "notes": ["In RPBE the reactant lies above the free molecule at this structure, so barriers and rates from that state mean little there."], "doubts": ["The barrier to getting through the layer from the gas has no estimate here, and may be what limits this step."], "run_times": ["a search for a fragment's layers with the learned potential PET-MAD (178 atoms): 8,970 s on 16 vCPUs (AMD EPYC).", "anneals by molecular dynamics, and relaxations with a learned potential, and not DFT (136 atoms): 132 s on one shared H100.", "relaxations with a learned potential, and not DFT (136 atoms): 3 s on one shared H100.", "rev-vdW-DF2 relaxation of a slab in our DFT code, 5 runs (136 atoms): 249 to 425 s each on 16 vCPUs (AMD EPYC).", "rev-vdW-DF2 single point on a slab in our DFT code, with a search for lower electronic states, 3 runs (136 to 142 atoms): 41 to 705 s each on 16 vCPUs (AMD EPYC, Intel Xeon).", "a search for a fragment's poses with the learned potential PET-MAD (86 atoms): 300 s on 16 vCPUs (Intel Xeon).", "a search for a step's saddles with the learned potential PET-MAD, 2 runs (86 to 142 atoms): 1,268 to 3,764 s each on 16 vCPUs (AMD EPYC, Intel Xeon).", "a search for a fragment's poses among spectators with the learned potential PET-MAD (142 atoms): 1,554 s on 16 vCPUs (Intel Xeon).", "rev-vdW-DF2 search for a saddle and its ends in our DFT code, with the learned potential PET-MAD choosing the steps (142 atoms): 1,724 s on 16 vCPUs (AMD EPYC).", "r²SCAN+rVV10 single point on a slab in our DFT code, with a search for lower electronic states, 2 runs (136 to 142 atoms): 219 to 399 s each on 16 vCPUs (AMD EPYC, Intel Xeon).", "optB88-vdW single point on a slab in our DFT code, with a search for lower electronic states, 2 runs (136 to 142 atoms): 66 to 79 s each on 16 vCPUs (AMD EPYC).", "RPBE single point on a slab in our DFT code, with a search for lower electronic states, 2 runs (136 to 142 atoms): 77 to 96 s each on 16 vCPUs (AMD EPYC).", "rev-vdW-DF2 force constants of an adsorbate by finite differences in our DFT code (142 atoms): 993 s on 16 vCPUs (AMD EPYC)."]}